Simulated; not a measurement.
{"formula": "Pt3AuAs8", "space_group": "R-3", "property": "Mössbauer parameters", "of": {"nucleus": "197Au"}, "method": {"name": "r²SCAN", "program": "dft", "known_error": "Those of linear gold(I) were 11 to 38% too small, and those of square-planar gold(III) up to 1.9 mm/s off, most of all where the measured one is near zero."}, "notes": ["Spin–orbit coupling is left out, which can move the gradients at and beside Pt and Au. In our tests it moved some heavy elements' by next to nothing, and Bi's in Bi₂Se₃ by over half.", "The line was fitted to shifts from −1.47 to +2.45 mm/s, so one outside that range may be further off."], "structure": {"cell": {"a": 8.565, "c": 10.566}, "sites": [["Pt", "9d", 0.5, 0, 0.5], ["Au", "3b", 0, 0, 0.5], ["As", "6c", 0, 0, 0.1154], ["As", "18f", 0.0112, 0.2611, 0.3694]], "relaxed_in": "r²SCAN", "starting_structure": "a guess, made by putting other elements into a structure that a learned potential had relaxed, and scaling its cell"}, "values": {"sites": {"Au": {"isomer_shift_mm_per_s": null, "quadrupole_splitting_mm_per_s": -0.11, "Vzz_1e21_V_per_m2": -1.02, "asymmetry": 0, "Vzz_axis": "along c"}}}, "ground_state": {"method": "r²SCAN", "program": "dft", "energy_above_hull_meV_per_atom": 32, "magnetic_order": "none"}, "notes_on_the_results": {"notes": ["The parameters are for atoms at rest. Velocities are for the γ ray of 77.3 keV. The splitting has the sign of eQVzz, for the ground level's tabulated quadrupole moment Q of +547 mb (Stone, IAEA, INDC(NDS)-0833, 2021).", "At Au the isomer shift comes out as +2.63 mm/s.", "At Au, a coarser mesh of k-points changes the quadrupole splitting by 0.02 mm/s.", "By Löwdin's projections in the DFT code, Au's d orbitals hold 9.40 electrons, and dxy + dx²−y² − (dxz + dyz)/2 − dz² is −0.04, with z along the axis of Vzz. These counts move charge from anions to cations, so they compare only between sites with like neighbours, and to about 0.03 electron. A positive imbalance makes Vzz more positive, but uneven p orbitals, which aren't counted, often outweigh it.", "The isomer shift is against a source in Pt, from the density at the nucleus by a straight line that is fitted to the measured shifts of 12 sites. It misses those by nearly a fifth of their range, so the shift isn't given as a value."]}, "run_times": {"this_property": ["r²SCAN single point with electric field gradients (12 atoms, 864 k-points): 72 s on 4 vCPUs (Intel Xeon).", "r²SCAN single point with electric field gradients on a coarser k-mesh as a check (12 atoms, 432 k-points): 40 s on 4 vCPUs (Intel Xeon).", "r²SCAN single point (12 atoms, 432 k-points): 18 s on 16 vCPUs (Intel Xeon).", "Together these used 12 vCPU-minutes."]}}